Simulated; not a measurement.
{"formula": "La2ScCrSe6", "space_group": "P2_1/c", "property": "effective masses", "method": {"name": "r²SCAN without spin–orbit coupling or phonons, as the bare bands' conductivity masses, averaged over each edge's carriers at 300 K", "program": "The DFT code and BoltzTraP2 26.3.1", "known_error": "We have no test on magnets, whose masses depend strongly on the functional."}, "notes": ["A carrier's mass is the harmonic mean over directions.", "The distance to the next band is the least at one k-point, among the states within 0.1 eV of the edge.", "A density-of-states mass is that of one band with both spins which would hold as many carriers.", "The moments are held in their order, which a real crystal may have lost at 300 K. Another order, even of nearly the same energy, can halve or double a heavy mass.", "The remaining notes are on the crystal's structure and ground state.", "r²SCAN can choose the wrong magnetic order, or give one to a crystal that really has none."], "caution": "The crystal's structure or ground state is in some doubt; see the notes after the results.", "values": {"electron_mass_mₑ": 0.89, "electron_masses_by_direction_mₑ": {"along b": 0.62, "at 8° from a": 0.84, "at 8° from the normal to the ab plane": 1.9}, "electron_density_of_states_mass_mₑ": 0.57, "effective_density_of_conduction_states_at_300_K_per_cm3": 1.1e+19, "conduction_bottom_at": "Γ", "distance_to_the_next_conduction_band_of_its_spin_eV": 0.03, "distance_to_the_conduction_bottom_of_the_other_spin_eV": 0.77, "hole_mass_mₑ": 0.51, "hole_masses_by_direction_mₑ": {"normal to the ab plane": 0.24, "along a": 1.0, "along b": 1.3}, "hole_density_of_states_mass_mₑ": 0.47, "effective_density_of_valence_states_at_300_K_per_cm3": 8.1e+18, "valence_top_at": "Γ", "distance_to_the_next_valence_band_of_its_spin_eV": 0.08, "distance_to_the_valence_top_of_the_other_spin_eV": 0.03}, "structure": {"cell": {"a": 6.739, "b": 7.424, "c": 11.892, "beta": 123.77}, "sites": [["La", "4e", 0.2909, 0.101, 0.752], ["Sc", "2a", 0, 0, 0], ["Cr", "2d", 0.5, 0, 0.5], ["Se", "4e", 0.1439, 0.0222, 0.2574], ["Se", "4e", 0.2372, 0.6822, 0.0527], ["Se", "4e", 0.3813, 0.1946, 0.0535]], "relaxed_in": "r²SCAN", "starting_structure": "a calculated one from the Alexandria database"}, "ground_state": {"method": "r²SCAN", "program": "dft", "energy_above_hull_meV_per_atom": 21, "magnetic_order": "ferromagnetic"}, "notes_on_the_results": {"notes": ["The remaining notes are on the crystal's structure and ground state.", "Without a U, the gap in r²SCAN of a compound with moments on an open d shell can be several times too narrow."]}, "run_times": {"this_property": ["r²SCAN single point with band energies, 6 runs (20 atoms, 96 k-points, spin-polarised): from 44 s (bands at 39 k-points) to 4.2 min (bands at 241 k-points) on 16 vCPUs (AMD EPYC), summing to 15 min.", "BoltzTraP2, band interpolation and Boltzmann transport (20 atoms, 12 bands, 770 irreducible k-points): 25 s on 4 vCPUs (Intel Xeon).", "Together these used 4.2 vCPU-hours."]}}